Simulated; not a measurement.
{"formula": "La4NiBi2", "space_group": "I4/mmm", "property": "optical response and colour of a metal", "method": {"name": "r²SCAN+rVV10", "program": "dft", "known_error": "In our tests on 21 metals, its reflectance near 633 nm missed the measured one by 4 percentage points in the median, but by 19 to 28 in copper, TiN and AuAl₂, and in an earlier test by 38 in VN."}, "notes": ["The spectrum is that of independent particles, without local fields or spin–orbit coupling. The free electrons' damping isn't calculated, but taken as 0.1 eV. The transitions between bands are smeared by 0.1 eV, and their lifetimes, which would smooth peaks and dips, are left out.", "A reflectance is a flat surface's at normal incidence, and the colour is that of its mirror reflection in daylight. They and ε are means over polarisations. The film is free-standing and has that mean ε, and the sunlight is AM1.5G. The sphere is far smaller than the wavelength, and a value for a range is a mean over photon energy.", "r²SCAN+rVV10 misplaces the f levels of La, so the transitions from or to them are unreliable.", "The lowest plasmon is taken as the first energy at which ε₁ rises through zero with an ε₂ under 2, or under 5 if that zero is sharp. The strongest peak of energy loss can lie far higher. Over 8 eV ε₁ often grazes zero, so the plasmon can be many eV wide, and another zero could have counted. Its energy hasn't been tested against measurement."], "values": {"unscreened_plasma_energy_of_free_electrons_eV": 2.2, "least_unscreened_plasma_energy_over_polarisations_eV": 2.01, "polarisation_of_plasmon_and_onset": "across c", "lowest_plasmon_eV": 10.87, "interband_onset_eV": null, "reflectance_percent": {"450 nm": 42, "550 nm": 43, "633 nm": 40, "650 nm": 40}, "permittivity_at_633_nm": {"ε1": 8.4, "ε2": 13}, "interband_ε2": {"0.5 eV": 50, "0.75 eV": 28, "1 eV": 22, "1.25 eV": 13, "1.5 eV": 9.1, "2 eV": 13, "3 eV": 12, "5 eV": 9.2}, "colour_CIELAB": {"L*": 71, "a*": -2, "b*": 1, "C*": 2}, "sunlight_absorbed_by_an_opaque_piece_percent": 55, "daylight_through_a_10_nm_film_percent": 31, "width_of_hyperbolic_range_eV": 0.0, "absorption_of_a_small_sphere_in_water_um2_per_um3": {"400 to 700 nm": 14, "700 to 1350 nm": 8.3}, "mean_interband_ε2_from_800_to_2500_nm": 22}, "structure": {"cell": {"a": 5.061, "c": 17.795}, "sites": [["La", "4c", 0, 0.5, 0], ["La", "4e", 0, 0, 0.1723], ["Ni", "2a", 0, 0, 0], ["Bi", "4e", 0, 0, 0.3602]], "relaxed_in": "r²SCAN+rVV10", "starting_structure": "a calculated one from the Alexandria database"}, "ground_state": {"method": "r²SCAN+rVV10", "program": "dft", "energy_above_hull_meV_per_atom": 68, "magnetic_order": "none"}, "notes_on_the_results": {"notes": ["The free electrons' plasma energy is 2.20 eV (2.3 across c and 2.0 along c). The plasmon is given for light polarised across c, where the crystal conducts best. That polarisation's ε₁ first rises through zero at 1.30 eV, but with an ε₂ of 12 that is too damped to count as a plasmon. The lowest zero that is sharp, or has little loss, is the plasmon at 10.87 eV.", "Up to 8 eV, the mean ε₂ of the transitions between bands has a local peak of 15 at 2.2 eV. For light polarised across c, the ε₂ of the transitions between bands is already over 1 at 0.3 eV, the lowest energy that is looked at, so no onset is given. A clear window, in which it stays under 1 just above the plasmon, is looked for only where the plasmon lies under 5 eV.", "At 633 nm, depending on the polarisation, it reflects 41% across c and 39% along c, a contrast of 3 points by the unrounded values.", "Between 0.5 and 5 eV, a small sphere of it in water absorbs with its most prominent peak at 1.39 eV, where its cross-section for each volume is 11 μm² per μm³ and ε is 0.79 + 9.0i for the polarisation that absorbs most. By 5 eV that cross-section has risen further, to 57. The sphere's plasmon needs ε₁ near −3.5 and a small ε₂.", "From 0.84 eV to 1.17 eV, ε₁ is negative for one polarisation and positive for another, and that is the widest of several such stretches. But to count as hyperbolic it has to be larger in size than ε₂ in both, and no such range is 0.05 eV wide. Within that stretch it comes nearest at 0.99 eV, where ε is −3.4 + 24i across c and 2.7 + 19i along c."]}, "run_times": {"this_property": ["r²SCAN+rVV10 single point with independent-particle optics (7 atoms, 288 k-points, 144-point k-mesh for the optics, 162 bands, k·p interpolation between the k-points): 69 s on 4 vCPUs (AMD EPYC)."]}}